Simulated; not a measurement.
{"formula": "BiAsTe3", "space_group": "P2_1/m", "property": "phonon spectrum", "method": {"name": "harmonic phonons by finite displacements in r²SCAN+rVV10", "program": "Our DFT code for the forces and phonopy 4.13 for the interpolation, with our own scripts for the force constants and sums", "known_error": "In our tests of r²SCAN, 11 of 136 crystals with a measured structure had an imaginary mode, and in 7 crystals whose lowest mode was at 20i to 73i cm⁻¹, VASP's lay within 9 cm⁻¹ of it."}, "notes": ["The force constants are from frozen waves at 8 distinct wavevectors, on a superlattice that is at least 8 Å across.", "The LO–TO splitting is from Born charges and ε∞ found by perturbation theory in our DFT code with r²SCAN.", "The optical frequencies at Γ are without the shift of the longitudinal modes.", "The zone's boundary is listed only where a wave doubles the cell.", "The dispersion's lines are in the reciprocal axes of the conventional cell, and run from Γ up to the wave that doubles the primitive cell. A point with * is interpolated, which is least sure for the lowest branches, and can make a real mode imaginary. At ζ = 0 the longitudinal modes have their shift for that direction. On a superlattice under 10 Å across, a low mode with * can be off by half or more, as one was in our test of HfVGe.", "A negative frequency is an imaginary one.", "Wavevectors q are in the reciprocal axes of the conventional cell.", "The vibrations are calculated without spin–orbit coupling, which can shift them with such heavy atoms.", "The remaining notes are on the crystal's structure and ground state.", "The ground state's two gaps alone don't show whether spin–orbit coupling has inverted the bands.", "Without spin–orbit coupling, the gap in r²SCAN+rVV10 of a compound of Pb, Bi or Po can be far wider than the real one, as it is in PbTe and Bi₂Te₃.", "With spin–orbit coupling a gap in r²SCAN+rVV10 is usually too narrow, unless the bands are inverted, so it needn't be nearer the real one than the gap without."], "caution": "Some of these results are doubtful; see the notes after them.", "structure": {"cell": {"a": 7.166, "b": 4.177, "c": 11.136, "beta": 99.86}, "sites": [["Bi", "2e", 0.1469, 0.25, 0.1446], ["As", "2e", 0.2701, 0.25, 0.4955], ["Te", "2e", 0.5454, 0.25, 0.3511], ["Te", "2e", 0.7371, 0.25, 0.0292], ["Te", "2e", 0.9538, 0.25, 0.6544]], "relaxed_in": "r²SCAN+rVV10", "starting_structure": "a calculated one from the Alexandria database"}, "values": {"has_imaginary_modes": true, "most_imaginary_frequency_cm-1": -43, "most_imaginary_at": "q = (1/2, 0, 1/2)", "highest_frequency_cm-1": 197, "optical_frequencies_at_gamma_cm-1": [20, 29, 39, 39, 47, 52, 54, 64, 70, 70, 82, 91, 95, 95, 97, 97, 100, 108, 108, 112, 120, 124, 125, 140, 141, 174, 192], "highest_longitudinal_frequency_at_gamma_cm-1": 196, "frequencies_at_zone_boundary_cm-1": {"q = (1/2, 0, 1/2)": [-43, 19, 21, 23, 34, 37, 43, 47, 58, 59, 63, 65, 68, 76, 77, 92, 94, 96, 100, 104, 109, 111, 114, 118, 132, 136, 158, 160, 166, 173], "q = (1/2, 0, 0)": [-27, 25, 28, 29, 34, 37, 42, 54, 54, 56, 65, 65, 65, 73, 92, 93, 96, 98, 102, 105, 111, 112, 113, 119, 132, 132, 156, 163, 167, 172], "q = (0, 0, 1/2)": [13, 16, 22, 24, 35, 36, 40, 40, 43, 63, 69, 70, 76, 82, 93, 93, 96, 98, 108, 108, 110, 111, 114, 123, 127, 128, 140, 140, 174, 197], "q = (0, 1/2, 0)": [22, 22, 42, 42, 56, 56, 59, 59, 63, 63, 68, 68, 78, 78, 82, 82, 102, 102, 105, 105, 106, 106, 110, 110, 128, 128, 143, 143, 158, 158], "q = (0, 1/2, 1/2)": [27, 27, 43, 43, 46, 46, 60, 60, 64, 64, 78, 78, 79, 79, 85, 85, 97, 97, 102, 102, 109, 109, 111, 111, 122, 122, 143, 143, 158, 158], "q = (1/2, 1/2, 1/2)": [28, 28, 41, 41, 52, 52, 61, 61, 66, 66, 68, 68, 73, 73, 89, 89, 97, 97, 103, 103, 107, 107, 110, 110, 120, 120, 132, 132, 176, 176], "q = (1/2, 1/2, 0)": [31, 31, 46, 46, 50, 50, 62, 62, 66, 66, 68, 68, 80, 80, 93, 93, 97, 97, 102, 102, 107, 107, 110, 110, 117, 117, 128, 128, 176, 176]}, "dispersion_cm-1": {"(ζ, 0, 0)": {"ζ = 0": [0, 0, 0, 20, 29, 39, 39, 52, 54, 59, 64, 70, 70, 82, 91, 95, 97, 97, 100, 104, 108, 108, 113, 120, 124, 136, 140, 157, 174, 192], "ζ = 1/4*": [-13, 16, 17, 28, 32, 37, 39, 52, 52, 55, 67, 68, 70, 81, 90, 94, 94, 97, 102, 105, 108, 110, 114, 120, 129, 135, 143, 160, 174, 183], "ζ = 1/2": [-27, 25, 28, 29, 34, 37, 42, 54, 54, 56, 65, 65, 65, 73, 92, 93, 96, 98, 102, 105, 111, 112, 113, 119, 132, 132, 156, 163, 167, 172]}, "(0, ζ, 0)": {"ζ = 0": [0, 0, 0, 29, 32, 39, 39, 47, 54, 64, 70, 70, 82, 91, 95, 95, 97, 97, 100, 102, 108, 112, 120, 124, 125, 140, 141, 143, 174, 192], "ζ = 1/4*": [12, 25, 32, 47, 47, 56, 62, 65, 65, 68, 80, 81, 85, 86, 88, 91, 93, 94, 99, 101, 102, 110, 114, 118, 125, 133, 134, 150, 160, 169], "ζ = 1/2": [22, 22, 42, 42, 56, 56, 59, 59, 63, 63, 68, 68, 78, 78, 82, 82, 102, 102, 105, 105, 106, 106, 110, 110, 128, 128, 143, 143, 158, 158]}, "(0, 0, ζ)": {"ζ = 0": [0, 0, 0, 20, 29, 39, 40, 52, 54, 64, 66, 70, 70, 82, 91, 95, 96, 97, 100, 108, 108, 109, 120, 124, 125, 128, 140, 143, 174, 196], "ζ = 1/4*": [9, 9, 18, 23, 28, 34, 41, 46, 56, 60, 69, 69, 73, 82, 91, 94, 98, 99, 102, 107, 108, 109, 119, 123, 126, 129, 140, 142, 174, 197], "ζ = 1/2": [13, 16, 22, 24, 35, 36, 40, 40, 43, 63, 69, 70, 76, 82, 93, 93, 96, 98, 108, 108, 110, 111, 114, 123, 127, 128, 140, 140, 174, 197]}}, "density_of_states": {"bin_width_cm-1": 10, "percent_of_modes": [0, 2, 4, 5, 6, 7, 9, 7, 8, 11, 13, 6, 5, 5, 2, 2, 3, 3, 0, 0], "percent_imaginary": 0.6}, "mean_frequency_cm-1": null, "zero_point_energy_meV_per_atom": null, "vibrational_entropy_J_per_K_mol_atoms": null, "isochoric_heat_capacity_J_per_K_mol_atoms": null}, "ground_state": {"method": "r²SCAN+rVV10", "program": "our DFT code", "energy_above_hull_meV_per_atom": 56, "magnetic_order": "none"}, "notes_on_the_results": {"notes": ["There are imaginary modes at 2 of the 8 wavevectors that were calculated. The lowest calculated mode is 43i cm⁻¹ at q = (1/2, 0, 1/2). It has 74% of its kinetic energy on As and 26% on Te, and moves the atoms mostly along b. As moves furthest. So the crystal would distort at 0 K, unless zero-point motion prevents it. Heat can make such a structure stable, which harmonic phonons can't show.", "The sums over the modes don't count as values, since they need every mode to be real. With every imaginary mode, which is 0.6% of all, taken as a real one of the same size, the sums over the zone give a mean frequency of 89 cm⁻¹, a zero-point energy of 16.5 meV per atom, and at 298 K an entropy of 49.6 and a heat capacity of 24.5 J/(K·mol of atoms)."]}, "run_times": {"this_property": ["Our DFT code, r²SCAN+rVV10 single point, 83 runs: from 16 s (10 atoms, 192 k-points) to 98 s (20 atoms, 96 k-points) on 16 vCPUs (AMD EPYC), summing to 74 min.", "Our DFT code, r²SCAN DFPT permittivity and Born charges with their ground state (10 atoms, 72 k-points, 768-point k-mesh for the density and further k-points of its own for the field's response): 7.6 min on 16 vCPUs (Intel Xeon).", "phonopy, phonon spectrum and thermal properties from given force constants (10 atoms): 3 s on 4 vCPUs (AMD EPYC).", "phonopy, phonon density of states from given force constants (10 atoms): 2 s on 4 vCPUs (AMD EPYC).", "phonopy, phonon dispersion from given force constants (10 atoms): 2 s on 4 vCPUs (AMD EPYC).", "Together these used 22 vCPU-hours."]}}